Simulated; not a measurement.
{"material": "amorphous SiO₂/largely crystalline HfO₂ with an oxide layer of 75% Ti and 25% Mo", "family": "dipole layers between amorphous silica and largely crystalline hafnia", "design": {"dopant": "Ti", "codopant": "Mo", "share": 25}, "added_cations_1e14_per_cm2": {"Mo": 1.81, "Ti": 5.44}, "method": "Learned potentials made this structure. NEP89 quenched the two films, and PET-MAD relaxed them, and then, with every mass set to 25 u, melted the middle of the stack at 5000 K, held it at 3200 K for 4.5 ps, cooled it to 1400 K in 9 ps and then to 100 K, and relaxed it. r²SCAN at 500 eV (PAW, Γ point, dipole correction) then relaxed it for up to 12 steps, towards 0.12 eV/Å. Atoms tagged 0 stayed where the potentials put them, and those tagged 2 moved as one body. The undoped stacks' and crystalline oxides' values were calculated beforehand in the DFT code, with the same PAW files. A threshold shift is the vacuum step of a blank, which is the same stack with a layer of HfO₂, less this stack's.", "check_against_measurements": "This method missed its check: for six elements, differences between mean shifts were 0.32 V off, where 0.25 was allowed and predicting no change gives 0.44. That supports a large change's direction, and not its size. The other quantities are unchecked. No measured shift was compared for Mo. Measured with Ti alone, in other stacks: about +0.25 V for 1 nm of its oxide (Maeng et al., Applied Physics Letters 96, 082905, 2010).", "limits": "There is no silicon channel, gate metal or fixed charge, and the layer was put at the interface by hand. The potentials have no explicit long-range electrostatics. PET-MAD's energies favour large dipoles more than r²SCAN's do, so it probably exaggerates differences between layers. The slab's free faces can set its gap. The melt's height is fixed by an assumed volume for each oxide, which the added thickness mostly repeats.", "note": "This is one small glass. Its step scatters from glass to glass by 0.6 to 1.2 V, depending on the layer, so only the mean of many is a prediction. A state's shares are as the DFT code divides it among the atoms, and another division would give other shares.", "zero_of_the_shifts": "The blank only adds HfO₂ to HfO₂, which should shift nothing, yet its vacuum step lies 0.26 ± 0.05 V from that of the stack with no layer, for an unknown cause. So the zero of these shifts is unsure by about that much, and those from the blank were mostly more negative than the measured ones. This layer's mean shift is negative from the blank and positive from the stack with no layer, so the calculation doesn't show which way it moves a threshold.", "threshold_shift_of_all_cells_V": {"mean": -0.128, "standard_error": 0.061, "cells": 125, "mean_from_the_stack_with_no_layer": 0.131}, "r2SCAN": {"vacuum_step_hafnia_less_silica_eV": -1.116, "slab_gap_eV": 2.709, "highest_filled_state_shares": {"Si": 0.0, "O": 0.95, "Hf": 0.05, "Ti": 0.0, "Mo": 0.0}, "lowest_empty_state_shares": {"Si": 0.02, "O": 0.34, "Hf": 0.0, "Ti": 0.14, "Mo": 0.5}, "threshold_shift_V": -0.797, "largest_force_left_eV_per_angstrom": 0.057, "dopants": {"Mo": {"effective_coordination_number": 4.77, "oxygen_bond_angstrom": 1.826, "share_of_its_oxygens_on_Si": 0.4, "share_of_its_oxygens_on_Hf": 0.1}, "Ti": {"effective_coordination_number": 4.4, "oxygen_bond_angstrom": 1.856, "share_of_its_oxygens_on_Si": 0.17, "share_of_its_oxygens_on_Hf": 0.58}}, "Si_O_Si_bridges": 42, "oxygens_on_one_Si": 12, "O_O_bonds": 0}, "structure_from_the_learned_potentials": {"cell_angstrom": [10.5, 10.5, 29.0], "elements": "Si Si O O O O Si Si O Si Si Si O O Si O O O O O Si Si Si O Si Si O O Si Si O Si O O O O O Si Si O O O O O O O O O O O Si O Si O O O Si O O O Si O O O O O O O O Si Si O O O O O O O O Hf Hf O Hf Hf O O Hf O O Hf Hf O O O Hf O O O O O O O Hf O O Hf Hf Hf Hf O O Hf Hf O O O Hf Hf O O O O O O Hf O O Hf Hf O O O O Hf O O Hf O O O Hf O Hf O O O Ti O O O Mo O O Ti O Ti O O O O O O Mo Ti O O Ti O O Ti", "tags": "01010001011101111101010101100000111011110001101110110101101000011001101012222211222222211221121212121111111222211221222111212212121221111122111111111111111111111111111111", "positions_angstrom": [[0.085, 1.847, 6.075], [1.11, 8.231, 9.133], [5.733, 1.923, 8.737], [9.623, 2.794, 12.294], [9.48, 2.924, 5.444], [9.494, 8.159, 6.015], [8.336, 3.964, 6.071], [8.92, 1.535, 13.044], [6.788, 7.422, 5.785], [3.094, 2.354, 11.07], [6.81, 1.695, 9.906], [2.206, 9.948, 11.607], [6.843, 3.628, 5.496], [2.619, 6.507, 11.177], [4.218, 6.612, 10.796], [4.196, 3.05, 12.058], [4.875, 5.156, 10.559], [7.339, 8.576, 12.22], [8.656, 5.58, 5.966], [6.276, 4.851, 12.657], [0.212, 9.227, 6.366], [0.15, 3.455, 11.248], [4.4, 2.756, 8.342], [0.544, 4.962, 11.674], [8.275, 7.118, 6.447], [8.78, 7.499, 9.528], [1.596, 9.222, 10.307], [4.267, 8.167, 5.004], [3.259, 9.254, 5.754], [3.869, 7.798, 8.122], [1.657, 8.867, 5.642], [5.261, 3.991, 5.757], [7.57, 2.029, 13.772], [8.093, 6.427, 10.529], [2.852, 5.421, 13.442], [4.216, 2.88, 5.132], [3.099, 0.738, 11.155], [4.534, 8.426, 13.076], [5.474, 3.977, 11.588], [3.477, 3.01, 9.629], [1.594, 2.156, 5.526], [10.28, 0.24, 5.879], [2.362, 7.375, 8.55], [4.588, 7.644, 9.584], [5.673, 4.026, 18.916], [8.092, 7.309, 8.067], [8.312, 1.684, 9.278], [0.846, 0.803, 17.985], [6.551, 2.974, 10.881], [3.715, 9.208, 7.324], [9.866, 6.886, 14.401], [8.525, 9.036, 9.99], [5.203, 6.975, 5.683], [3.241, 0.81, 18.131], [8.313, 3.641, 7.651], [6.591, 0.243, 10.616], [7.773, 9.774, 11.235], [0.012, 2.103, 7.676], [10.393, 7.241, 9.545], [4.516, 6.73, 7.122], [3.172, 1.799, 5.803], [5.078, 5.465, 5.057], [3.427, 1.845, 7.414], [1.558, 2.686, 11.374], [10.051, 3.539, 9.754], [3.462, 0.288, 5.246], [4.916, 3.97, 7.369], [5.126, 7.262, 12.056], [8.732, 0.342, 11.976], [9.313, 2.744, 8.545], [1.712, 5.793, 12.366], [0.502, 9.185, 7.984], [7.29, 10.452, 15.646], [4.453, 4.31, 22.184], [1.977, 2.554, 23.941], [4.786, 6.059, 23.995], [10.036, 2.552, 23.996], [1.977, 6.057, 23.942], [8.72, 2.475, 16.335], [9.828, 6.207, 18.036], [3.343, 9.556, 22.468], [7.226, 9.558, 23.94], [5.931, 7.805, 23.57], [0.679, 4.302, 23.571], [4.453, 0.807, 22.184], [1.925, 7.807, 21.983], [0.678, 7.803, 23.57], [5.452, 9.672, 13.637], [3.097, 2.547, 20.305], [0.682, 0.802, 23.571], [8.594, 9.555, 22.468], [0.565, 2.597, 19.79], [9.898, 0.854, 14.179], [9.706, 0.804, 22.183], [1.686, 4.318, 19.883], [7.176, 7.803, 21.983], [9.86, 6.419, 15.96], [1.977, 9.555, 23.941], [3.205, 9.696, 20.299], [7.227, 6.058, 23.943], [8.95, 4.208, 18.495], [0.689, 9.597, 19.861], [7.428, 4.474, 19.796], [7.627, 6.192, 17.955], [5.524, 1.028, 19.194], [7.49, 7.741, 19.82], [1.844, 0.938, 19.851], [3.342, 6.059, 22.469], [5.928, 0.805, 23.571], [4.785, 9.556, 23.995], [7.223, 2.555, 23.94], [1.852, 7.795, 19.778], [7.3, 6.547, 12.287], [10.036, 6.053, 23.993], [1.926, 4.306, 21.985], [0.854, 7.936, 17.98], [8.592, 2.553, 22.469], [8.593, 6.054, 22.468], [4.783, 2.559, 23.996], [8.342, 9.516, 20.472], [1.668, 8.42, 14.957], [6.912, 7.711, 15.396], [9.703, 4.301, 22.184], [8.014, 2.552, 20.311], [3.343, 2.558, 22.468], [7.175, 0.805, 21.984], [8.977, 8.145, 18.422], [5.928, 4.307, 23.572], [4.642, 2.506, 18.095], [7.173, 4.307, 21.985], [6.001, 6.306, 20.022], [1.926, 0.808, 21.983], [9.704, 7.804, 22.181], [7.412, 0.667, 19.808], [4.232, 7.643, 14.454], [8.58, 6.07, 20.373], [4.456, 9.671, 18.667], [3.084, 5.974, 20.349], [4.454, 7.808, 22.182], [10.036, 9.553, 23.995], [9.882, 2.464, 17.926], [5.099, 6.053, 16.925], [4.511, 5.896, 18.839], [3.609, 7.788, 18.613], [2.376, 5.816, 16.139], [3.32, 2.717, 16.421], [2.56, 6.854, 14.71], [8.883, 0.696, 18.454], [0.751, 4.544, 17.926], [0.631, 6.139, 19.79], [0.436, 9.855, 14.589], [10.343, 9.822, 16.284], [0.862, 2.709, 16.342], [6.758, 6.036, 16.356], [9.715, 8.499, 14.136], [10.258, 9.472, 18.214], [7.036, 4.515, 15.507], [5.898, 2.187, 16.652], [6.282, 9.128, 19.034], [3.299, 8.949, 12.259], [2.043, 0.393, 15.083], [8.706, 6.166, 13.574], [6.093, 9.314, 15.353], [2.099, 4.16, 16.747], [4.854, 9.556, 16.596], [1.082, 10.087, 12.737], [2.072, 1.303, 16.564], [0.808, 6.604, 13.549], [3.172, 4.265, 18.358], [7.225, 2.68, 15.487]]}, "structure_after_r2SCAN": {"cell_angstrom": [10.5, 10.5, 29.0], "elements": "Si Si O O O O Si Si O Si Si Si O O Si O O O O O Si Si Si O Si Si O O Si Si O Si O O O O O Si Si O O O O O O O O O O O Si O Si O O O Si O O O Si O O O O O O O O Si Si O O O O O O O O Hf Hf O Hf Hf O O Hf O O Hf Hf O O O Hf O O O O O O O Hf O O Hf Hf Hf Hf O O Hf Hf O O O Hf Hf O O O O O O Hf O O Hf Hf O O O O Hf O O Hf O O O Hf O Hf O O O Ti O O O Mo O O Ti O Ti O O O O O O Mo Ti O O Ti O O Ti", "tags": "01010001011101111101010101100000111011110001101110110101101000011001101012222211222222211221121212121111111222211221222111212212121221111122111111111111111111111111111111", "positions_angstrom": [[0.085, 1.847, 6.075], [1.138, 8.268, 9.144], [5.733, 1.923, 8.737], [9.696, 2.955, 12.218], [9.48, 2.924, 5.444], [9.494, 8.159, 6.015], [8.336, 3.964, 6.071], [9.036, 1.723, 13.029], [6.788, 7.422, 5.785], [3.171, 2.481, 11.054], [6.821, 1.731, 9.909], [2.346, 10.074, 11.529], [6.843, 3.628, 5.496], [2.779, 6.591, 11.23], [4.357, 6.701, 10.803], [4.275, 3.166, 12.046], [5.006, 5.247, 10.566], [7.471, 8.682, 12.273], [8.656, 5.58, 5.966], [6.408, 4.933, 12.663], [0.212, 9.227, 6.366], [0.242, 3.596, 11.192], [4.4, 2.756, 8.342], [0.652, 5.094, 11.682], [8.275, 7.118, 6.447], [8.795, 7.566, 9.526], [1.664, 9.275, 10.299], [4.267, 8.167, 5.004], [3.259, 9.254, 5.754], [3.869, 7.798, 8.122], [1.657, 8.867, 5.642], [5.261, 3.991, 5.757], [7.756, 2.322, 13.803], [8.125, 6.519, 10.57], [2.874, 5.533, 13.546], [4.216, 2.88, 5.132], [3.208, 0.862, 11.03], [4.738, 8.644, 12.976], [5.586, 4.068, 11.594], [3.522, 3.143, 9.614], [1.594, 2.156, 5.526], [10.28, 0.24, 5.879], [2.362, 7.375, 8.55], [4.631, 7.71, 9.557], [6.154, 4.49, 18.898], [8.092, 7.309, 8.067], [8.328, 1.696, 9.292], [1.293, 1.259, 17.953], [6.61, 3.031, 10.865], [3.715, 9.208, 7.324], [10.101, 7.245, 14.374], [8.559, 9.113, 9.992], [5.203, 6.975, 5.683], [3.688, 1.252, 18.099], [8.313, 3.641, 7.651], [6.632, 0.296, 10.658], [7.86, 9.877, 11.262], [0.012, 2.103, 7.676], [10.411, 7.301, 9.58], [4.516, 6.73, 7.122], [3.172, 1.799, 5.803], [5.078, 5.465, 5.057], [3.427, 1.845, 7.414], [1.638, 2.809, 11.36], [10.104, 3.6, 9.706], [3.462, 0.288, 5.246], [4.916, 3.97, 7.369], [5.299, 7.407, 12.004], [8.773, 0.482, 12.02], [9.313, 2.744, 8.545], [1.813, 5.935, 12.392], [0.502, 9.185, 7.984], [7.56, 10.782, 15.468], [4.994, 4.804, 22.166], [2.517, 3.049, 23.923], [5.326, 6.554, 23.977], [10.576, 3.047, 23.978], [2.517, 6.551, 23.924], [9.114, 2.902, 16.32], [10.272, 6.647, 18.045], [3.883, 10.051, 22.45], [7.766, 10.052, 23.922], [6.471, 8.3, 23.552], [1.22, 4.796, 23.553], [4.994, 1.302, 22.166], [2.466, 8.302, 21.965], [1.219, 8.297, 23.552], [5.589, 9.939, 13.53], [3.627, 3.021, 20.256], [1.222, 1.297, 23.553], [9.134, 10.05, 22.45], [1.078, 3.07, 19.755], [10.098, 1.123, 14.126], [10.246, 1.298, 22.165], [2.177, 4.804, 19.862], [7.716, 8.297, 21.965], [10.223, 6.793, 15.937], [2.517, 10.049, 23.923], [3.736, 10.185, 20.285], [7.768, 6.552, 23.925], [9.412, 4.682, 18.46], [1.211, 10.078, 19.857], [7.9, 4.956, 19.786], [8.087, 6.674, 17.94], [5.985, 1.503, 19.188], [7.977, 8.235, 19.816], [2.336, 1.408, 19.83], [3.883, 6.553, 22.45], [6.469, 1.3, 23.553], [5.325, 10.05, 23.977], [7.764, 3.049, 23.922], [2.364, 8.28, 19.761], [7.433, 6.656, 12.359], [10.577, 6.548, 23.975], [2.466, 4.8, 21.967], [1.36, 8.427, 17.962], [9.133, 3.047, 22.451], [9.134, 6.548, 22.45], [5.323, 3.054, 23.978], [8.854, 10.009, 20.452], [1.939, 8.767, 14.865], [7.204, 8.065, 15.283], [10.244, 4.796, 22.166], [8.515, 3.036, 20.285], [3.883, 3.052, 22.45], [7.716, 1.299, 21.966], [9.476, 8.584, 18.434], [6.468, 4.801, 23.554], [5.051, 2.978, 18.131], [7.714, 4.802, 21.967], [6.502, 6.776, 20.018], [2.466, 1.302, 21.965], [10.244, 8.299, 22.163], [7.883, 1.146, 19.8], [4.463, 7.849, 14.356], [9.088, 6.554, 20.335], [4.95, 10.148, 18.63], [3.59, 6.443, 20.342], [4.995, 8.302, 22.164], [10.576, 10.048, 23.977], [10.314, 2.916, 17.895], [5.553, 6.522, 16.927], [5.005, 6.364, 18.84], [4.108, 8.259, 18.624], [2.783, 6.322, 16.187], [3.739, 3.169, 16.416], [2.765, 7.154, 14.634], [9.339, 1.176, 18.445], [1.219, 5.016, 17.922], [1.136, 6.622, 19.775], [0.714, 10.2, 14.576], [10.696, 10.218, 16.3], [1.282, 3.173, 16.324], [7.202, 6.463, 16.354], [9.935, 8.857, 14.186], [10.745, 9.918, 18.206], [7.395, 4.928, 15.493], [6.297, 2.596, 16.672], [6.778, 9.622, 19.02], [3.466, 9.087, 12.162], [2.3, 0.8, 15.055], [8.923, 6.476, 13.606], [6.356, 9.648, 15.219], [2.536, 4.622, 16.717], [5.205, 9.907, 16.541], [1.3, 10.35, 12.698], [2.477, 1.746, 16.515], [0.986, 6.965, 13.432], [3.639, 4.756, 18.326], [7.587, 3.094, 15.499]]}, "run_times": ["melt and quench of 2 cells with the learned potential PET-MAD, 64 runs (170 atoms): 2,052 to 5,872 s each on 4 vCPUs (AMD EPYC, Intel Xeon).", "r²SCAN relaxation, 127 runs (170 atoms): 117 to 719 s each on 16 vCPUs (AMD EPYC, Intel Xeon).", "HSE06 single point, 4 runs (170 atoms): 478 to 1,026 s each on 16 vCPUs (AMD EPYC, Intel Xeon)."]}